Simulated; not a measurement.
{"material": "amorphous In₅₉Sn₂₄Ge₁₇ oxide", "family": "amorphous oxide semiconductors", "design": {"base": "In", "second": "Sn", "second_percent": 24, "third": "Ge", "third_percent": 17, "fourth": null, "fourth_percent": 0}, "nominal_atomic_percent": {"Ge": 6.28, "In": 21.81, "O": 63.03, "Sn": 8.87}, "method": "One cell of this glass, which learned potentials quenched from the melt and DFT then relaxed. One cell's values scatter about the glass's. Springs kept the hot anions from pairing. So fast a quench leaves more disorder than a real glass has, and the composition may really crystallise or unmix. VASP then calculated the cells in r²SCAN+rVV10 at one k-point, without spin. A cell counts as relaxed if no force is over 0.15 eV/Å. A learned potential proposes how the ions follow a strain or a field, and directions in which it slides are pinned. That can leave one cell's modulus a fifth too high. The moduli are Voigt's averages, an upper bound. Neighbours are counted within 1.32 times the cation's usual distance to its three nearest anions, and their means are over the cations. The mean bond length averages each kind of bond's median. The formation energy is from the elements' crystals and molecules, whose runs had their own cutoff and k-meshes, with no correction. The electrons' responses are plain r²SCAN's. The spectrum is of independent electrons on a finer mesh, with the empty bands raised by HSE06's shift. Tauc's line is fitted where α is 30,000 to 200,000 per cm, and no gap is given where it ends well below the cells' lowest transitions. The index is at 633 nm, from ε∞ in a finite field, with that spectrum's dispersion.", "check_against_measurements": {"summary": "Against measurements on dense films and bulk glasses of oxides and oxynitrides, this method's mean error, and its root-mean-square error in a change, were: density 1% low and 5% (45 cases); Young's modulus 18% low and 21% (29 cases); index 1% high and 3% (34 cases); dielectric constant κ 3% low and 37% (76 cases); Tauc gap 13% low and 23% (31 cases, and 1 with no value). Over amorphous materials of all sorts, they were 1% high and 2% for 50 bond lengths, and 1% high and 13% for 53 coordination numbers. No formation energy or thermal conductivity was compared.", "properties": {"density": {"bar": "met", "least_change_taken_as_resolved": "12%"}, "Young's modulus": {"bar": "missed, with an error in a change of 21% (23% among films), against a bar of 11% and 64% for predicting no change", "least_change_taken_as_resolved": "26%"}, "refractive index": {"bar": "missed, with an error in a change of 4.1% among films, against a bar of 3.5% and 19% for predicting no change", "least_change_taken_as_resolved": "7%"}, "dielectric constant κ": {"bar": "missed, with an error in a change of 37% (45% among films), against a bar of 15% and 90% for predicting no change", "least_change_taken_as_resolved": "57%"}, "mean bond length": {"bar": "missed, with an error in a change of 2.7% among films, against a bar of 2% and 22% for predicting no change", "least_change_taken_as_resolved": "4%"}, "mean coordination number": {"bar": "missed, with an error in a change of 13% (15% among films), against a bar of 10% and 69% for predicting no change", "least_change_taken_as_resolved": "17%"}}}, "atoms_in_the_cell": {"Ge": 7, "In": 22, "O": 65, "Sn": 9}, "density_g_per_cm3": 6.219, "youngs_modulus_gpa": 105.408, "mean_coordination": 5.5, "mean_bond_length_angstrom": 2.079, "formation_energy_ev_per_atom": -1.766, "bulk_modulus_gpa": 105.954, "shear_modulus_gpa": 39.503, "failures": [], "structure_from_the_learned_potential": {"cubic_cell_side_angstrom": 11.126, "positions_angstrom": {"Ge": [[10.145, 6.651, 1.207], [7.083, 6.971, 1.565], [1.206, 10.072, 8.07], [10.188, 3.411, 9.272], [6.021, 9.293, 8.053], [7.302, 2.406, 2.704], [5.068, 5.067, 6.878]], "In": [[6.97, 10.891, 10.765], [10.001, 3.334, 4.293], [8.756, 5.363, 7.158], [6.758, 5.301, 4.225], [1.91, 4.682, 3.365], [0.658, 7.861, 5.192], [10.923, 9.969, 10.957], [7.333, 3.383, 10.315], [8.633, 10.516, 2.32], [10.99, 7.03, 9.093], [8.894, 1.699, 7.138], [1.593, 1.854, 8.825], [3.131, 7.326, 7.917], [4.07, 7.804, 4.549], [5.383, 1.356, 7.92], [4.812, 4.25, 1.37], [3.366, 10.675, 10.196], [1.105, 4.708, 6.817], [3.962, 2.685, 4.701], [8.944, 9.118, 7.773], [6.24, 0.164, 4.978], [10.568, 2.483, 1.128]], "O": [[5.51, 4.467, 10.492], [3.231, 0.061, 1.466], [5.258, 7.854, 8.618], [8.356, 6.26, 5.156], [10.599, 10.51, 3.271], [4.328, 1.005, 5.883], [3.883, 6.23, 6.245], [0.624, 3.156, 10.421], [1.093, 6.841, 7.021], [8.061, 10.291, 4.394], [4.296, 5.63, 8.665], [2.122, 6.715, 4.104], [10.711, 4.947, 8.582], [9.21, 7.163, 8.037], [9.75, 8.588, 5.389], [1.376, 9.288, 1.062], [3.42, 8.925, 6.163], [8.574, 6.049, 1.66], [10.893, 9.24, 8.821], [8.027, 3.719, 3.691], [8.833, 1.608, 2.338], [4.824, 10.519, 8.232], [2.239, 5.865, 1.558], [5.045, 9.93, 11.057], [2.231, 3.766, 8.284], [1.827, 9.249, 3.767], [2.134, 3.776, 5.242], [7.929, 5.355, 9.871], [10.757, 2.12, 8.194], [9.609, 10.884, 7.102], [0.217, 3.52, 2.771], [10.346, 4.516, 5.917], [7.001, 9.122, 6.556], [5.982, 5.769, 2.304], [10.758, 5.162, 0.512], [11.05, 7.224, 2.607], [2.13, 0.823, 4.132], [10.285, 7.803, 11.009], [7.589, 8.342, 2.619], [6.571, 3.035, 1.258], [5.388, 4.221, 5.315], [8.553, 3.44, 8.201], [6.007, 1.818, 3.718], [2.482, 9.075, 8.808], [7.403, 9.659, 9.096], [1.768, 6.471, 9.729], [3.116, 3.855, 0.066], [6.016, 7.265, 4.623], [0.364, 0.663, 1.083], [1.28, 11.081, 9.727], [6.993, 1.083, 6.652], [3.656, 3.637, 2.911], [9.271, 2.766, 10.668], [6.384, 7.433, 0.063], [3.945, 8.169, 2.353], [6.625, 5.715, 7.439], [9.804, 1.536, 5.233], [0.8, 9.78, 6.192], [6.647, 1.512, 9.672], [3.688, 1.646, 9.415], [8.964, 10.459, 0.285], [5.033, 3.417, 7.716], [6.605, 10.961, 1.768], [4.799, 10.087, 4.039], [2.049, 0.372, 7.323]], "Sn": [[1.911, 7.759, 2.248], [2.827, 10.712, 5.529], [3.935, 3.732, 9.372], [10.121, 10.655, 5.187], [1.462, 10.902, 2.499], [6.229, 6.273, 9.501], [1.492, 4.985, 10.984], [7.79, 8.181, 4.753], [4.79, 10.033, 1.98]]}}, "structure_relaxed_by_dft": {"cubic_cell_side_angstrom": 11.115, "positions_angstrom": {"Ge": [[10.133, 6.645, 1.237], [7.076, 6.968, 1.552], [1.19, 10.067, 8.064], [10.164, 3.417, 9.266], [6.004, 9.283, 8.027], [7.275, 2.376, 2.696], [5.058, 5.064, 6.865]], "In": [[6.961, 10.863, 10.746], [9.973, 3.328, 4.268], [8.752, 5.356, 7.119], [6.746, 5.298, 4.206], [1.912, 4.679, 3.363], [0.663, 7.851, 5.188], [10.913, 9.952, 10.949], [7.32, 3.371, 10.304], [8.638, 10.511, 2.311], [10.95, 7.017, 9.094], [8.891, 1.704, 7.133], [1.583, 1.853, 8.834], [3.118, 7.319, 7.916], [4.075, 7.803, 4.549], [5.378, 1.357, 7.912], [4.802, 4.252, 1.357], [3.363, 10.657, 10.182], [1.102, 4.698, 6.802], [3.964, 2.668, 4.688], [8.934, 9.099, 7.752], [6.241, 0.141, 4.994], [10.568, 2.484, 1.124]], "O": [[5.504, 4.472, 10.468], [3.234, 0.064, 1.476], [5.256, 7.835, 8.599], [8.356, 6.257, 5.135], [10.604, 10.498, 3.274], [4.328, 0.998, 5.896], [3.89, 6.246, 6.226], [0.624, 3.157, 10.418], [1.083, 6.834, 7.017], [8.074, 10.288, 4.385], [4.282, 5.625, 8.645], [2.134, 6.708, 4.1], [10.711, 4.948, 8.57], [9.15, 7.139, 8.055], [9.741, 8.575, 5.405], [1.384, 9.275, 1.057], [3.421, 8.919, 6.17], [8.563, 6.034, 1.707], [10.872, 9.21, 8.807], [7.993, 3.702, 3.685], [8.831, 1.606, 2.34], [4.811, 10.515, 8.236], [2.24, 5.864, 1.548], [5.04, 9.914, 11.053], [2.219, 3.765, 8.279], [1.842, 9.246, 3.764], [2.153, 3.778, 5.24], [7.935, 5.353, 9.917], [10.74, 2.121, 8.188], [9.602, 10.875, 7.106], [0.23, 3.514, 2.77], [10.333, 4.499, 5.899], [6.971, 9.133, 6.516], [5.961, 5.769, 2.285], [10.752, 5.158, 0.532], [11.049, 7.225, 2.632], [2.144, 0.835, 4.133], [10.263, 7.798, 11.02], [7.593, 8.349, 2.603], [6.543, 3.012, 1.248], [5.383, 4.21, 5.303], [8.534, 3.453, 8.192], [5.983, 1.79, 3.726], [2.48, 9.076, 8.803], [7.392, 9.633, 9.076], [1.759, 6.492, 9.731], [3.111, 3.853, 0.064], [6.02, 7.267, 4.594], [0.362, 0.66, 1.088], [1.261, 11.068, 9.721], [6.994, 1.096, 6.644], [3.659, 3.641, 2.907], [9.256, 2.761, 10.667], [6.381, 7.44, 0.045], [3.958, 8.163, 2.339], [6.63, 5.695, 7.435], [9.805, 1.536, 5.229], [0.802, 9.771, 6.183], [6.657, 1.496, 9.648], [3.683, 1.641, 9.421], [8.957, 10.456, 0.273], [5.017, 3.406, 7.696], [6.608, 10.97, 1.768], [4.806, 10.063, 4.042], [2.03, 0.389, 7.315]], "Sn": [[1.929, 7.755, 2.246], [2.825, 10.709, 5.539], [3.928, 3.731, 9.355], [10.116, 10.646, 5.186], [1.467, 10.896, 2.502], [6.25, 6.266, 9.483], [1.491, 4.986, 10.968], [7.792, 8.178, 4.733], [4.797, 10.031, 1.986]]}}, "run_times": ["melt and quench on the learned potential PET-MAD-S 1.6 (with VASP's single points, to correct its pressure), 6 runs (100 to 103 atoms): 3,694 to 6,285 s each on 16 vCPUs (AMD EPYC).", "r²SCAN+rVV10 relaxation in VASP, 6 runs (100 to 103 atoms): 901 to 4,891 s each on 16 vCPUs (AMD EPYC, Intel Xeon).", "r²SCAN response to a field in VASP, 4 runs (100 to 103 atoms): 1,333 to 3,189 s each on 16 vCPUs (AMD EPYC, Intel Xeon).", "r²SCAN+rVV10 force constants in VASP, 4 runs (100 to 103 atoms): 1,565 to 2,499 s each on 16 vCPUs (AMD EPYC, Intel Xeon).", "r²SCAN+rVV10 elastic constants in VASP, 6 runs (100 to 103 atoms): 2,161 to 4,034 s each on 16 vCPUs (AMD EPYC, Intel Xeon).", "HSE06 levels in VASP, 4 runs (100 to 103 atoms): 205 to 426 s each on 16 vCPUs (AMD EPYC, Intel Xeon).", "r²SCAN optical spectrum in VASP, 4 runs (100 to 103 atoms): 1,876 to 3,434 s each on 16 vCPUs (AMD EPYC)."]}